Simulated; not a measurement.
{"property": "cleavage", "host": "Ir", "host_structure": "fcc", "plane": "(2 1 0)", "series": ["The cleavage of fcc Ir", "The cleavage of fcc crystals on (2 1 0)"], "definition": "The work of separation is the energy to part the crystal at a cut, per unit area, and so is the sum of the two new faces' energies. The rigid one moves the two sides apart with no atom relaxed, and the traction is its slope with the opening. The cut is the one with the lowest relaxed work that was found in the plane's own cell, and the lowest work also counts any wider cell that was searched. Griffith's toughness is the stress intensity at which a sharp mode-I crack on this plane releases the lowest work, by anisotropic elasticity in plane strain. It is given as a range over the directions of the crack's front. It leaves out lattice trapping and plastic flow, so a ductile metal's real toughness is far higher. The z axis is the plane's normal, so a slab's upper face is (2 1 0).", "method": "r²SCAN in VASP 6.6.1 (a patched build), on 18 atoms that are 15.5 Å thick, in a cell of 3.84 × 4.71 Å at 66°, with about 12.5 Å of vacuum once they're apart. The learned potential PET-MAD ranked 1 cut of the plane's own cell, and searched the lowest for other forms, in 32 relaxations from shakes and bursts of heat. It searched 2 doubled cells likewise, for reconstructions and stepped cuts, in 110 more. r²SCAN then relaxed the starts that are listed, and every value and structure here is DFT's. No atom was added or removed, and a reconstruction of a longer period would be missed. Proposed forms in which a layer peels off, or a whole dense plane of a clean face slides onto other sites, were left out, since in a metastable crystal they begin another phase. The slab's middle, with 4 of its atoms, was held as in the crystal. The rest was relaxed on 64 k-points, and the energy is on 192 k-points, with Methfessel–Paxton smearing of 0.16 eV and, where its faces differ, a dipole correction. A relaxation had that only if the slab has a gap and its two vacuum levels differ by over 1 eV. The closed cell has the same points in the plane, and its cut was opened by lengthening its third vector, with fewer points along that as it opens, which can move the curve's tail by up to 3% of the work. All values are from plane waves to 600 eV and the PAW dataset Ir_sv_GW. Stresses were corrected for the basis's Pulay stress. Moments, parallel on each face, were tried on any d elements among the atoms that lose bonds. A magnetic state is given if it's over 4 meV lower, so where moments are just setting in, a traction can be too high by a few per cent of the peak. PBEsol, RPBE and r²SCAN+rVV10 repeated the key energies, and the traction at r²SCAN's peak, as single points on its structures, strained to their own lattices, but for r²SCAN+rVV10, which is on r²SCAN's. The other functionals had the starting moments of r²SCAN's magnetic states, and tried no others. Bader's charges are from critic2. Neighbours are listed out to 3.32 Å, or to 1.22 times the nearest one's distance if that is more, and gaps are those on the k-mesh. There is no spin–orbit coupling, zero-point motion or temperature.", "known_errors": "The main method missed its check against published measurements, most of them taken from abstracts or at second hand: Griffith's toughness was off by 64% (1.3 MPa√m) at the median of 12 measured planes of metallic crystals, and too low in 9, as plastic flow adds to the real one, and the order was right in 60% of the pairs whose measurements differ by over 30%. The plane of lowest toughness was one that is seen to cleave most readily in 36 of 47 crystals. In a sample of planes, a finer k-mesh or a thicker slab moved the work by under 1%, but by 3% where a face reconstructs deeply. Single points in a second code, our DFT code, on the same structures gave most works within 2%, and all within about 4%. With dispersion a slab still attracts its images: twice the vacuum raised such functionals' works by up to 0.013 J/m², which is 3% of a layered crystal's. A harder search of the wider cells was then added wherever a wider form competes, except in metallic elements, but such a plane may have a still lower one. The traction is that of the cut of the lowest rigid work, and on the learned potential another cut's peak is over 10% lower in 4% of planes.", "rigid_work_of_separation_J_per_m2": {"r2SCAN": 7.15, "PBEsol": 7.55, "RPBE": 6.0, "r2SCAN+rVV10": 8.07}, "relaxed_work_of_separation_J_per_m2": {"r2SCAN": 6.68, "PBEsol": 7.1, "RPBE": 5.62, "r2SCAN+rVV10": 7.58}, "relaxed_work_of_separation_in_a_wider_cell_J_per_m2": {"r2SCAN": 6.51, "PBEsol": 6.94, "RPBE": 5.46, "r2SCAN+rVV10": 7.43}, "agreement_on_the_lowest_work": "The methods span 1.97 J/m², or 30% of their mean size.", "peak_traction_GPa": {"r2SCAN": 41.4, "PBEsol": 43.7, "RPBE": 36.5, "r2SCAN+rVV10": 44.0}, "agreement_on_the_traction": "The methods span 7.5 GPa, or 18% of their mean size.", "opening_at_the_peak_r2SCAN_ang": 0.5, "Griffith_toughness_r2SCAN_MPa_sqrt_m": [1.98, 2.04], "stiffness_along_the_normal_r2SCAN_GPa": 690, "cut": {"bonds_broken_in_the_cell": "10 Ir–Ir of 2.72 Å", "outermost_atoms": "1 Ir on both faces", "gap_between_its_atomic_planes_ang": 0.86, "bonds_broken_per_nm2": 60.5, "rigid_work_per_broken_bond_r2SCAN_eV": 0.74}, "perfect_crystal_r2SCAN": {"space_group": "Fm-3m (225)", "conventional_cell_to_which_the_indices_refer": {"a_ang": 3.843}, "atoms": [{"element": "Ir", "neighbours_ang": "12 Ir at 2.718", "bader_charge_e": 0.0}]}, "rigid_opening_r2SCAN": {"columns": ["opening_ang", "energy_J_per_m2", "traction_GPa"], "rows": ["0 | 0.0 | 0.04", "0.15 | 0.208 | 25.4", "0.3 | 0.693 | 37.4", "0.45 | 1.29 | 41.3", "0.5 | 1.497 | 41.4", "0.6 | 1.909 | 40.8", "0.8 | 2.696 | 37.7", "1.05 | 3.584 | 33.4", "1.4 | 4.647 | 27.4", "1.9 | 5.775 | 17.7", "2.6 | 6.614 | 7.57", "3.6 | 7.028 | 1.86", "apart | 7.15 | –"]}, "starts_on_the_coarser_mesh_r2SCAN": [{"start": "the rigid cut", "work_J_per_m2": 6.68, "ended": "as the one given"}, {"start": "a shake of the best", "work_J_per_m2": 6.68}, {"start": "the potential's lowest", "cells": 2, "cut": "another, which is stepped", "work_J_per_m2": 6.51, "ended": "as the one given"}], "relaxed_slab_r2SCAN": {"work_function_eV": 5.03, "outermost_atoms_of_either_face": [{"element": "Ir", "depth_ang": 0.0, "moved_outwards_ang": -0.17, "moved_sideways_ang": 0.0, "neighbours_ang": "3 Ir at 2.582, 3 Ir at 2.681", "bader_charge_e": -0.06}, {"element": "Ir", "depth_ang": 0.74, "moved_outwards_ang": -0.05, "moved_sideways_ang": 0.01, "neighbours_ang": "6 Ir at 2.678, 1 Ir at 2.684, 2 Ir at 2.702", "bader_charge_e": -0.04}, {"element": "Ir", "depth_ang": 1.48, "moved_outwards_ang": 0.06, "moved_sideways_ang": 0.03, "neighbours_ang": "2 Ir at 2.583, 2 Ir at 2.672, 1 Ir at 2.686, 1 Ir at 2.703, 2 Ir at 2.755, 3 Ir at 2.778", "bader_charge_e": 0.02}, {"element": "Ir", "depth_ang": 2.42, "moved_outwards_ang": -0.01, "moved_sideways_ang": 0.03, "neighbours_ang": "1 Ir at 2.580, 3 Ir at 2.683, 1 Ir at 2.699, 4 Ir at 2.713, 1 Ir at 2.727, 2 Ir at 2.780", "bader_charge_e": 0.06}], "structure": {"cell_ang": [[3.843, 0.0, 0.0], [1.922, 4.297, 0.0], [0.0, 0.0, 27.1]], "atoms_ang": ["Ir 0.000 -2.583 6.424", "Ir 0.000 -5.164 7.161", "Ir 0.000 -7.761 7.908", "Ir 0.000 -10.279 8.842", "Ir 0.000 -12.864 9.710", "Ir 0.000 -15.464 10.533", "Ir 0.000 -18.043 11.411", "Ir 0.000 -20.626 12.266", "Ir 0.000 -23.204 13.125", "Ir 0.000 -25.783 13.985", "Ir 0.000 -28.361 14.844", "Ir 0.000 -30.944 15.700", "Ir 0.000 -33.523 16.577", "Ir 0.000 -36.123 17.400", "Ir 0.000 -38.708 18.268", "Ir 0.000 -41.226 19.202", "Ir 0.000 -43.823 19.949", "Ir 0.000 -46.404 20.687"]}}, "slab_in_the_wider_cell_r2SCAN": {"cell": "4.71 × 7.19 Å at 77°", "sort": "a stepped cut, which shares the atoms otherwise between the sides", "work_function_eV": 5.15, "outermost_atoms_of_either_face": [{"element": "Ir", "depth_ang": 0.0, "neighbours_ang": "2 Ir at 2.554, 1 Ir at 2.591, 1 Ir at 2.635, 2 Ir at 2.653", "bader_charge_e": -0.09}, {"element": "Ir", "depth_ang": 0.69, "neighbours_ang": "2 Ir at 2.633, 1 Ir at 2.654, 3 Ir at 2.675, 2 Ir at 2.731", "bader_charge_e": -0.05}, {"element": "Ir", "depth_ang": 0.77, "neighbours_ang": "5 Ir at 2.619, 2 Ir at 2.653", "bader_charge_e": -0.02}, {"element": "Ir", "depth_ang": 1.41, "neighbours_ang": "1 Ir at 2.557, 2 Ir at 2.618, 1 Ir at 2.669, 1 Ir at 2.680, 2 Ir at 2.735, 1 Ir at 2.773, 2 Ir at 2.820", "bader_charge_e": 0.04}, {"element": "Ir", "depth_ang": 1.43, "neighbours_ang": "1 Ir at 2.591, 1 Ir at 2.654, 3 Ir at 2.689, 2 Ir at 2.731, 2 Ir at 2.766, 1 Ir at 2.810", "bader_charge_e": -0.06}], "structure": {"cell_ang": [[1.922, 4.297, 0.0], [-5.765, 4.297, 0.0], [0.0, 0.0, 28.0]], "atoms_ang": ["Ir -0.007 -2.614 6.495", "Ir 3.885 -5.199 7.264", "Ir -0.063 -5.155 7.189", "Ir 3.791 -7.732 7.907", "Ir 0.048 -7.782 7.926", "Ir 3.864 -10.292 8.876", "Ir -0.012 -10.327 8.773", "Ir 3.863 -12.875 9.718", "Ir -0.011 -12.852 9.709", "Ir 3.846 -15.467 10.538", "Ir -0.006 -15.450 10.537", "Ir 3.836 -18.049 11.402", "Ir 0.009 -18.039 11.400", "Ir 3.845 -20.626 12.266", "Ir 0.001 -20.626 12.266", "Ir 3.845 -23.204 13.125", "Ir 0.001 -23.204 13.125", "Ir 3.845 -25.783 13.985", "Ir 0.001 -25.783 13.985", "Ir 3.845 -28.361 14.844", "Ir 0.001 -28.361 14.844", "Ir 3.845 -30.939 15.703", "Ir 0.001 -30.939 15.703", "Ir 3.836 -33.527 16.570", "Ir 0.009 -33.517 16.567", "Ir 3.852 -36.115 17.432", "Ir 0.000 -36.098 17.431", "Ir 3.857 -38.713 18.260", "Ir -0.018 -38.690 18.251", "Ir 3.857 -41.238 19.196", "Ir -0.018 -41.273 19.094", "Ir 3.797 -43.784 20.043", "Ir 0.054 -43.834 20.062", "Ir 3.909 -46.410 20.780", "Ir -0.040 -46.367 20.705", "Ir 3.852 -48.951 21.474"]}}, "run_times": ["r²SCAN relaxation of the crystal, in VASP (1 atoms): 229 s on 16 vCPUs (AMD EPYC).", "a search of cuts and their faces on the learned potential PET-MAD (18 atoms): 110 s on 16 vCPUs (AMD EPYC).", "r²SCAN relaxation of a slab, in VASP (18 atoms): 2,736 s on 16 vCPUs (AMD EPYC).", "r²SCAN trial of moments, in VASP (18 atoms): 1,772 s on 16 vCPUs (AMD EPYC).", "r²SCAN relaxation of a slab, from a shake, in VASP (18 atoms): 4,184 s on 16 vCPUs (AMD EPYC).", "r²SCAN single point of the closed cell, in VASP (18 atoms): 3,430 s on 16 vCPUs (AMD EPYC).", "r²SCAN single point of a slab, in VASP, 2 runs (18 atoms): 3,580 to 7,510 s each on 16 vCPUs (AMD EPYC).", "r²SCAN single point of a partly opened cut, in VASP, 11 runs (18 atoms): 1,738 to 5,347 s each on 16 vCPUs (AMD EPYC, Intel Xeon).", "PBEsol relaxation of the crystal, in VASP (1 atoms): 30 s on 16 vCPUs (AMD EPYC).", "PBEsol single point of the closed cell, in VASP (18 atoms): 1,509 s on 16 vCPUs (AMD EPYC).", "PBEsol single point of a slab, in VASP, 2 runs (18 atoms): 803 to 1,033 s each on 16 vCPUs (AMD EPYC, Intel Xeon).", "PBEsol single point of a partly opened cut, in VASP (18 atoms): 798 s on 16 vCPUs (Intel Xeon).", "RPBE relaxation of the crystal, in VASP (1 atoms): 33 s on 16 vCPUs (AMD EPYC).", "RPBE single point of the closed cell, in VASP (18 atoms): 1,580 s on 16 vCPUs (AMD EPYC).", "RPBE single point of a slab, in VASP, 2 runs (18 atoms): 923 to 1,105 s each on 16 vCPUs (AMD EPYC, Intel Xeon).", "RPBE single point of a partly opened cut, in VASP (18 atoms): 890 s on 16 vCPUs (Intel Xeon).", "r²SCAN+rVV10 single point of the closed cell, in VASP (18 atoms): 3,398 s on 16 vCPUs (AMD EPYC).", "r²SCAN+rVV10 single point of a slab, in VASP, 2 runs (18 atoms): 2,093 to 2,713 s each on 16 vCPUs (AMD EPYC).", "r²SCAN+rVV10 single point of a partly opened cut, in VASP (18 atoms): 1,880 s on 16 vCPUs (AMD EPYC).", "a search of faces in a wider cell on the learned potential PET-MAD, 2 runs (36 atoms): 173 to 201 s each on 16 vCPUs (Intel Xeon).", "r²SCAN relaxation of a slab, in VASP, 2 runs (36 atoms): 3,384 to 7,257 s each on 32 vCPUs (AMD EPYC).", "r²SCAN trial of moments, in VASP (36 atoms): 8,921 s on 32 vCPUs (AMD EPYC).", "r²SCAN single point of a slab, in VASP, 2 runs (36 atoms): 4,604 to 9,053 s each on 32 vCPUs (AMD EPYC, Intel Xeon).", "PBEsol single point of a slab, in VASP, 2 runs (36 atoms): 4,370 to 4,428 s each on 32 vCPUs (AMD EPYC).", "RPBE single point of a slab, in VASP, 2 runs (36 atoms): 2,816 to 3,999 s each on 32 vCPUs (AMD EPYC).", "r²SCAN+rVV10 single point of a slab, in VASP, 2 runs (36 atoms): 11,724 to 12,903 s each on 32 vCPUs (AMD EPYC, Intel Xeon).", "r²SCAN phonons and stiffness of the unstrained crystal, in VASP (32 atoms): 2,692 s on 32 vCPUs (AMD EPYC)."]}